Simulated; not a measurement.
{"formula": "TbCu3Fe4O12", "space_group": "Im-3", "property": "magnetic ordering temperature, exchange couplings and magnons", "method": {"name": "r²SCAN linear response, with a classical Monte Carlo", "program": "Our DFT code and UppASD 6.0.2"}, "notes": ["The spins are turned slightly, with all the electrons free to relax, and the energy is mapped on E = −Σ J e·e over pairs of unit vectors, so a positive J favours parallel spins.", "The magnons are from linear spin-wave theory without anisotropy.", "The response leaves out the U with which the crystal was relaxed.", "The Curie–Weiss temperature is much rougher than an ordering temperature, and can have the wrong sign where couplings compete.", "A coupling's neighbours are the number of such pairs that an atom of its first site has, on average.", "With the same couplings, quantum spins S would have mean-field and Curie–Weiss temperatures (S + 1)/S times as large as these classical ones.", "The remaining notes are on the crystal's structure and ground state.", "The measured crystal that matches it was made under high pressure, and may be only metastable at normal pressure.", "Tb is calculated as trivalent, with its 4f electrons held in the core, so their moment and levels are left out. Its PAW file is pslibrary's, regenerated with an added f projector that was set by agreement with VASP.", "Tb's filled 4f level can really lie above the anions' bands, and narrow the gap greatly.", "In our tests on oxides, the gap in r²SCAN with a U missed measured ones by 0.5 eV on average, and was about as often too wide as too narrow.", "r²SCAN+U can choose the wrong magnetic order, or give one to a crystal that really has none."], "values": {"neel_temperature_without_4f_moments_K": 572, "mean_field_temperature_without_4f_moments_K": 793, "curie_weiss_temperature_without_4f_moments_K": -812, "model_keeps_the_order": true, "magnon_bandwidth_meV": 94, "fastest_magnon_speed_km_per_s": 29, "mean_spins_with_what_they_induce_μB": {"Fe": 4.68}, "chief_couplings": [{"pair": "Fe–Fe", "distance_Å": 3.68, "neighbours": 6, "spins": "opposed", "J_meV": -34.0}, {"pair": "Fe–Fe", "distance_Å": 5.21, "neighbours": 6, "spins": "parallel", "J_meV": -1.8}, {"pair": "Fe–Fe", "distance_Å": 5.21, "neighbours": 6, "spins": "parallel", "J_meV": 1.0}, {"pair": "Fe–Fe", "distance_Å": 7.37, "neighbours": 6, "spins": "parallel", "J_meV": 1.2}]}, "structure": {"cell": {"a": 7.369}, "sites": [["Tb", "2a", 0, 0, 0], ["Cu", "6b", 0, 0.5, 0.5], ["Fe", "8c", 0.25, 0.25, 0.25], ["O", "24g", 0, 0.1653, 0.3078]], "relaxed_in": "r²SCAN+U (U = 3 eV on Cu and 2.5 eV on Fe)", "starting_structure": "a measured one from the Crystallography Open Database"}, "ground_state": {"method": "r²SCAN+U", "program": "our DFT code", "energy_above_hull_meV_per_atom": 41, "magnetic_order_without_4f_moments": "antiferromagnetic"}, "notes_on_the_results": {"notes": ["In this calculation it is an insulator. The 4f spins of Tb are left out, since those electrons are held in the core. So these results are for the other spins alone. In the real crystal the 4f spins couple to those, which can change the order, its temperature and its magnons, most where the other spins' own couplings are weak.", "All of one atom's couplings add up to: Fe +205 meV. In such a sum each counts as positive where it favours this order. The model fades them out between 7 and 14 Å, and each sum is of the faded ones, though the chief couplings are given whole. In the model, parallel spins lie 208 meV per spin above this order, with the structure held.", "In the model this order is stable against every small turn, so no spiral, canting or other order lies lower.", "The response is on a k-mesh of 125 points, with a smearing of 0.05 eV.", "For Cr, Mn, Fe and Ni, r²SCAN's couplings are usually too strong (judging by Alaei et al., arXiv:2504.15764). Classical spins order too low, which partly hides that in the temperature."]}, "run_times": {"this_property": ["Our DFT code, r²SCAN single point (40 atoms, 54 k-points, spin-polarised, light settings): 20 s on 16 vCPUs (AMD EPYC).", "Our DFT code, r²SCAN single point with exchange couplings (40 atoms, 5×5×5 k-mesh, spin-polarised): 6.0 min on 16 vCPUs (Intel Xeon).", "UppASD, classical Heisenberg Monte Carlo temperature scan with the model's ground state and spin waves (8 spins and 1,000 couplings per cell, supercells of some thousands of spins): 2.1 min on 2 vCPUs (AMD EPYC).", "Together these used 1.8 vCPU-hours."]}}